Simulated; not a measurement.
{"formula": "Na3SbO4", "space_group": "P2/c", "property": "effective masses", "method": {"name": "r²SCAN without spin–orbit coupling or phonons, as the bare bands' conductivity masses, averaged over each edge's carriers at 300 K", "program": "The DFT code and BoltzTraP2 26.3.1", "known_error": "We have no test on bands as narrow as its holes', whose masses depend strongly on the functional, and whose real carriers often hop as small polarons, while in our tests the electrons' masses of 12 semiconductors were 8% off HSE06's."}, "notes": ["A carrier's mass is the harmonic mean over directions.", "The distance to the next band is the least at one k-point, among the states within 0.1 eV of the edge.", "Values are capped at 50 mₑ. A heavier mass is only rough, and the interpolation's noise can make it far too light.", "The remaining notes are on the crystal's structure and ground state.", "The gap in r²SCAN is typically 20 to 30% too narrow, by our tests."], "structure": {"cell": {"a": 5.772, "b": 6.566, "c": 5.427, "beta": 109.46}, "sites": [["Na", "2e", 0, 0.1018, 0.25], ["Na", "2e", 0, 0.6249, 0.25], ["Na", "2f", 0.5, 0.8851, 0.25], ["Sb", "2f", 0.5, 0.3684, 0.25], ["O", "4g", 0.2723, 0.1667, 0.0409], ["O", "4g", 0.3036, 0.4032, 0.5009]], "relaxed_in": "r²SCAN", "starting_structure": "a measured one from the Crystallography Open Database"}, "values": {"electron_mass_mₑ": 0.41, "electron_masses_by_direction_mₑ": {"at 2° from the normal to the ab plane": 0.37, "along b": 0.42, "at 2° from a": 0.47}, "electron_density_of_states_mass_mₑ": 0.41, "effective_density_of_conduction_states_at_300_K_per_cm3": 6.5e+18, "conduction_bottom_at": "Γ", "distance_to_the_next_conduction_band_eV": 2.59, "hole_mass_mₑ": 7.4, "hole_masses_by_direction_mₑ": {"along [101]": 2.7, "along b": 31, "at 2° from [10−1]": "over 50"}, "hole_density_of_states_mass_mₑ": 15, "effective_density_of_valence_states_at_300_K_per_cm3": 1.5e+21, "valence_top_at": "Γ", "distance_to_the_next_valence_band_eV": 0.0}, "ground_state": {"method": "r²SCAN", "program": "dft", "energy_above_hull_meV_per_atom": 0, "magnetic_order": "none"}, "notes_on_the_results": {"notes": ["Holes, whose edge lies at Γ: 2.74 mₑ along [101], 31.4 along b and 130 at 2° from [10−1], with a harmonic mean of 7.43. Their density-of-states mass, with all bands and valleys, is 15.4 mₑ. At the edge's own wavevector, the next band lies 0.05 eV lower. Among the states within 0.1 eV of the edge, that vertical distance falls to zero."]}, "run_times": {"this_property": ["r²SCAN single point with band energies, 5 runs (16 atoms, 48 k-points): from 8 s (bands at 87 k-points) to 15 s (bands at 320 k-points) on 16 vCPUs (AMD EPYC), summing to 55 s.", "BoltzTraP2, band interpolation and Boltzmann transport (16 atoms, 7 bands, 545 irreducible k-points): 5 s on 4 vCPUs (AMD EPYC).", "Together these used 15 vCPU-minutes."]}}